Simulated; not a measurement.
{"formula": "Sc2Se", "space_group": "P6_3/mmc", "property": "orbital make-up of the electronic states", "method": {"name": "r²SCAN, with Löwdin's projections of the states", "program": "our DFT code", "known_error": "In our tests on 61 crystals, our DFT code and VASP agreed within 0.05 eV on a centre and 1 point on a share nine times in ten, but another choice of orbitals often changes a share by 10 to 60% of itself, and typically moves a centre by 0.1 eV, or by 0.3 for an early metal's d and 0.7 for a metal's p."}, "notes": ["Our DFT code projects the states on free atoms' orbitals, made orthogonal by Löwdin's method, and our own script averages over energy, so counts and shares are approximate.", "A shell's centre is the mean energy of the middle 80% of its filled states, over all its element's atoms, and its marks are the means around their 10% and 90% points. Its count includes its share of the bonds, so a formally empty shell has one too.", "Energies are from the Fermi level, and states are counted down to −17 eV. A shell may have gaps between its marks, so its centre is a mean and needn't be a level. Weight in a distant band can pull a mark far out, and the centre too.", "Densities of states are of both spins, and are converged to about 5%, except beside narrow peaks and in dips. Those at the Fermi level are averaged over about 0.1 eV, so beside a steep edge they take in its tail.", "The rest of the states lies in shells that aren't named, such as most elements' outer s, or in no orbital, as between the atoms. Most metals' empty p shells aren't projected on, so their neighbours' counts and shares take in part of that weight.", "The d shell of Sc is wide enough to take in part of the neighbours' states, so its weight in the filled states and at the Fermi level can be too high.", "These states are calculated without spin–orbit coupling, which would split Se 4p.", "The remaining notes are on the crystal's structure and ground state.", "r²SCAN can give a metal moments that are too large, or that the real one lacks, and can choose the wrong order."], "caution": "The crystal's structure or ground state is in some doubt; see the notes after the results.", "values": {"filled_shells": {"Sc 3d": {"electrons_per_atom": 1.8, "centre_eV": -1.79, "lower_mark_eV": -5.9, "upper_mark_eV": -0.4}, "Se 4p": {"electrons_per_atom": 4.8, "centre_eV": -4.55, "lower_mark_eV": -6.0, "upper_mark_eV": -2.7}}, "states_at_the_fermi_level_per_eV_per_atom": 0.72, "mean_states_per_eV_per_atom_in_ranges_from_the_fermi_level": {"−1.5 to 0 eV": 0.65, "−0.3 to 0 eV": 0.42, "0 to 0.3 eV": 0.86, "0 to 1.5 eV": 1.1}, "shares_at_the_fermi_level_percent": {"Sc 3d": 81, "Se 4p": 3, "the rest": 16}, "states_at_the_fermi_level_per_eV_per_atom_of_its_element": {"Sc 3d": 0.87, "Se 4p": 0.055}}, "structure": {"cell": {"a": 3.568, "c": 12.298}, "sites": [["Sc", "4f", "1/3", "2/3", 0.1029], ["Se", "2b", 0, 0, 0.25]], "relaxed_in": "r²SCAN", "starting_structure": "a calculated one from the Alexandria database"}, "ground_state": {"method": "r²SCAN", "program": "our DFT code", "energy_above_hull_meV_per_atom": 68, "magnetic_order": "ferromagnetic"}, "notes_on_the_results": {"notes": ["Within 1.5 eV of the Fermi level the density of states, per eV and atom and averaged over about 0.1 eV, is highest (1.49) at −1.00 eV. It stays above half of that from −1.23 to −0.78 eV. Within 1.5 eV of the Fermi level it is lowest (0.26) at −0.30 eV.", "The remaining notes are on the crystal's structure and ground state.", "Another structure of this formula, one built by analogy with a form of Sc₂Te, in space group Pnma, lies 42 meV per atom below the crystal."]}, "run_times": {"this_property": ["Our DFT code, r²SCAN single point with density of states (6 atoms, 432 k-points, 2,646-point k-mesh for the density of states, spin-polarised): 25 s on 16 vCPUs (Intel Xeon)."]}}